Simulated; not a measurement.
{"formula": "Mo2NiPd6", "space_group": "Fmmm", "property": "Bader charges", "method": {"name": "r²SCAN, with Bader's analysis of the density", "program": "our DFT code", "known_error": "In our tests on over 100 crystals, our DFT code's and VASP's mean charges of an element differed by 0.01 e in the median, and by about 0.3 e at most, in perchlorates, where our DFT code's match a calculation with all the electrons."}, "notes": ["A Bader charge is not an oxidation state: in a salt it's usually smaller, and in an alloy it also counts how the atoms share the space.", "Our own script averages the atoms' charges, and gives any maximum of the density on a bond between two like atoms of a non-metal or metalloid to those atoms.", "Electrons between the atoms, as in an electride, count as an atom's unless the density has a maximum there.", "The remaining notes are on the crystal's structure and ground state.", "r²SCAN can give a metal moments that are too large, or that the real one lacks, and can choose the wrong order."], "structure": {"cell": {"a": 3.85, "b": 11.579, "c": 11.726}, "sites": [["Mo", "8h", 0, 0.3308, 0], ["Ni", "4a", 0, 0, 0], ["Pd", "8i", 0, 0, 0.3399], ["Pd", "16m", 0, 0.1648, 0.1609]], "relaxed_in": "r²SCAN", "starting_structure": "a calculated one from the Alexandria database"}, "values": {"mean_charges_e": {"Mo": 0.86, "Ni": 0.09, "Pd": -0.3}, "mean_basin_volumes_Å3": {"Mo": 13.3, "Ni": 11.4, "Pd": 15.4}}, "ground_state": {"method": "r²SCAN", "program": "our DFT code", "energy_above_hull_meV_per_atom": 37, "magnetic_order": "ferromagnetic"}, "run_times": {"this_property": ["Our DFT code, r²SCAN single point with Bader charges (9 atoms, 1,280 k-points, spin-polarised): 68 s on 16 vCPUs (AMD EPYC)."]}}